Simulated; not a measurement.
{"material": "Hg₀.₂₅Mg₀.₇₅S₀.₅₆₂₅Te₀.₄₃₇₅/InAs on InAs(110)", "family": "junctions between semiconductors of different families", "design": {"substrate": "InAs", "face": "110", "first": "Hg0.25Mg0.75S0.5625Te0.4375", "second": "InAs"}, "junction": "Hg₀.₂₅Mg₀.₇₅S₀.₅₆₂₅Te₀.₄₃₇₅/InAs on InAs(110)", "substrate": "InAs", "face": "110", "method": "VASP. Each layer is strained to the substrate's lattice and relaxed in r²SCAN+rVV10. Its band edges are HSE06's, plus the shift that spin–orbit coupling gives the valence edge in r²SCAN. A superlattice of the two, relaxed in r²SCAN, lines them up. An alloy's conduction edge is the centre of its lowest unfolded valley. Its valence edge comes from the centre of its cell's three top levels, split again by the standard three-band formula, with its parents' calculated splitting under this strain and the cell's own strength of spin–orbit coupling.", "check_against_measurements": {"summary": "Against 14 measured junctions between families, the barrier for holes missed by 0.38 eV on average and by up to 0.75. Ten have germanium or its tin alloy as one side, six of them from one laboratory, and all ten steps came out too large in size. Only two join a III–V to a II–VI, and both came out about 0.2 eV too small. The other two, with silicon and copper chloride, came out 0.6 eV too small, and silicon-rich layers were left out of these rules after that was seen. Ten were measured on (001), where the offset depends on the interface's make-up, and all were calculated on (110). Barriers for electrons missed by 0.34 on average, their changes were no better than predicting none, and the gaps weren't scored.", "properties": {"barrier for holes": {"bar": "missed, with values 0.38 eV off on average against a bar of 0.34, though its error in a change is 0.17 where predicting no change has 0.49", "least_change_taken_as_resolved": "0.65 eV"}}, "failed": {"barrier for electrons": "an error in a change of 0.34 eV, against a bar of 0.17 and 0.33 for predicting no change"}}, "limits": "The atoms are at rest and the interfaces abrupt. Each layer is taken as coherent and uniform, whether or not it could be grown so. This method's gaps are mostly too small, by up to about 0.3 eV in cubic III–V compounds, 0.5 in cubic II–VI ones and 0.9 in ZnO, so it can close a narrow gap that is really open. Real interfaces between families mix and dope each other, which is left out. Against the centre of the top levels in cells of 256 atoms, in r²SCAN without spin–orbit coupling, an alloy's valence edge was mostly within 0.04 eV, but up to 0.12 too low in alloys of very unlike anions, whose highest, partly localised level lay up to 0.18 above it. The small cell also mixes the valleys, so the conduction edge can lie 0.3 eV above the cell's lowest level, and is then uncertain by about 0.1.", "definition": "A barrier is the step in energy that a carrier meets in passing from the first layer into the second, as the mean of the superlattice's two interfaces. For electrons it is the second layer's conduction edge less the first's, and for holes the first layer's valence edge less the second's.", "barriers_eV": {"HSE06": {"electrons": -0.726, "holes": -0.88}, "HSE06 with spin–orbit coupling": {"electrons": -0.726, "holes": -0.865}}, "alignment_as_calculated": "of type I, with both carriers in the second layer", "first_layer": {"material": "Hg0.25Mg0.75S0.5625Te0.4375", "cell": "one special quasirandom structure of 32 atoms", "unstrained_a_by_Vegards_law_A": 6.045, "mean_strain_in_plane_percent": 0.68, "strain_along_growth_axis_percent": -0.74, "mean_tensile_stress_in_plane_GPa": 0.9, "mean_bond_lengths_A": {"Hg–S": 2.632, "Hg–Te": 2.788, "Mg–S": 2.484, "Mg–Te": 2.775}, "band_gap_eV": {"HSE06": 2.013, "HSE06 with spin–orbit coupling": 1.891}, "HSE06_valleys_above_conduction_edge_eV": {"Γ": [0.0], "X": [1.33, 1.36, 1.21], "Δ": [1.48, 1.51, 1.32], "L": [1.54, 1.62, 1.55, 1.68]}, "splitting_of_top_two_valence_bands_from_its_parents_under_this_strain_eV": 0.041, "small_cells_own_highest_level_above_the_valence_edge_eV": 0.141, "structure_before_relaxing": {"cell_A": [[8.607, 0.0, 0.0], [0.0, 12.172, 0.0], [0.0, 0.0, 8.514]], "symbols": ["Hg", "Te", "Hg", "S", "Hg", "S", "Mg", "S", "Mg", "Te", "Mg", "Te", "Hg", "S", "Mg", "S", "Mg", "S", "Mg", "Te", "Mg", "S", "Mg", "S", "Mg", "Te", "Mg", "Te", "Mg", "S", "Mg", "Te"], "positions_A": [[0.0, 0.0, 1.064], [0.0, 1.522, 3.193], [2.152, 3.043, 3.193], [2.152, 4.564, 1.064], [0.0, 0.0, 5.321], [0.0, 1.522, 7.45], [2.152, 3.043, 7.45], [2.152, 4.564, 5.321], [0.0, 6.086, 1.064], [0.0, 7.608, 3.193], [2.152, 9.129, 3.193], [2.152, 10.65, 1.064], [0.0, 6.086, 5.321], [0.0, 7.608, 7.45], [2.152, 9.129, 7.45], [2.152, 10.65, 5.321], [4.303, 0.0, 1.064], [4.303, 1.522, 3.193], [6.455, 3.043, 3.193], [6.455, 4.564, 1.064], [4.303, 0.0, 5.321], [4.303, 1.522, 7.45], [6.455, 3.043, 7.45], [6.455, 4.564, 5.321], [4.303, 6.086, 1.064], [4.303, 7.608, 3.193], [6.455, 9.129, 3.193], [6.455, 10.65, 1.064], [4.303, 6.086, 5.321], [4.303, 7.608, 7.45], [6.455, 9.129, 7.45], [6.455, 10.65, 5.321]]}, "structure_after_relaxing": {"cell_A": [[8.607, 0.0, 0.0], [0.0, 12.172, 0.0], [0.0, 0.0, 8.486]], "symbols": ["Hg", "Te", "Hg", "S", "Hg", "S", "Mg", "S", "Mg", "Te", "Mg", "Te", "Hg", "S", "Mg", "S", "Mg", "S", "Mg", "Te", "Mg", "S", "Mg", "S", "Mg", "Te", "Mg", "Te", "Mg", "S", "Mg", "Te"], "positions_A": [[0.017, 0.091, 0.868], [-0.034, 1.669, 3.213], [2.223, 3.276, 3.183], [2.212, 4.557, 0.885], [0.116, -0.057, 5.414], [0.071, 1.726, 7.341], [2.18, 3.023, 7.41], [2.233, 4.537, 5.465], [0.207, 5.974, 0.815], [0.085, 7.555, 3.125], [2.207, 9.325, 3.414], [2.291, 10.674, 1.003], [-0.018, 5.908, 5.354], [0.083, 7.581, 7.43], [2.2, 8.973, 7.269], [2.277, 10.666, 5.442], [4.301, 0.413, 1.064], [4.29, 1.588, 3.266], [6.2, 3.137, 3.39], [6.437, 4.525, 0.993], [4.1, 0.179, 5.35], [4.259, 1.629, 7.375], [6.466, 2.844, 7.27], [6.358, 4.48, 5.429], [4.134, 6.081, 0.858], [4.24, 7.456, 3.26], [6.425, 9.108, 3.171], [6.333, 10.689, 0.95], [4.303, 5.868, 5.542], [4.268, 7.529, 7.372], [6.467, 8.746, 7.438], [6.352, 10.658, 5.416]]}}, "second_layer": {"material": "InAs", "cell": "four atoms", "unstrained_a_by_Vegards_law_A": 6.086, "mean_strain_in_plane_percent": 0.0, "strain_along_growth_axis_percent": -0.0, "mean_tensile_stress_in_plane_GPa": -0.0, "mean_bond_lengths_A": {"In–As": 2.635}, "band_gap_eV": {"HSE06": 0.407, "HSE06 with spin–orbit coupling": 0.3}, "HSE06_valleys_above_conduction_edge_eV": {"Γ": [-0.0], "L": [1.19, 1.19, 1.19, 1.19], "X": [1.74, 1.74, 1.74], "Δ": [1.8, 1.8, 1.8]}, "r2SCAN_splitting_of_top_two_valence_bands_eV": 0.0, "structure_before_relaxing": {"cell_A": [[4.303, 0.0, 0.0], [0.0, 6.086, 0.0], [0.0, 0.0, 4.303]], "symbols": ["In", "As", "In", "As"], "positions_A": [[0.0, 0.0, 1.076], [0.0, 1.522, 3.228], [2.152, 3.043, 3.228], [2.152, 4.564, 1.076]]}, "structure_after_relaxing": {"cell_A": [[4.303, 0.0, 0.0], [0.0, 6.086, 0.0], [0.0, 0.0, 4.303]], "symbols": ["In", "As", "In", "As"], "positions_A": [[0.0, 0.0, 1.076], [0.0, 1.522, 3.228], [2.152, 3.043, 3.228], [2.152, 4.564, 1.076]]}}, "superlattice_before_relaxing": {"cell_A": [[8.607, 0.0, 0.0], [0.0, 12.172, 0.0], [0.0, 0.0, 34.186]], "symbols": ["Hg", "Te", "Hg", "S", "Hg", "S", "Mg", "S", "Mg", "Te", "Mg", "Te", "Hg", "S", "Mg", "S", "Mg", "S", "Mg", "Te", "Mg", "S", "Mg", "S", "Mg", "Te", "Mg", "Te", "Mg", "S", "Mg", "Te", "Hg", "Te", "Hg", "S", "Hg", "S", "Mg", "S", "Mg", "Te", "Mg", "Te", "Hg", "S", "Mg", "S", "Mg", "S", "Mg", "Te", "Mg", "S", "Mg", "S", "Mg", "Te", "Mg", "Te", "Mg", "S", "Mg", "Te", "In", "As", "In", "As", "In", "As", "In", "As", "In", "As", "In", "As", "In", "As", "In", "As", "In", "As", "In", "As", "In", "As", "In", "As", "In", "As", "In", "As", "In", "As", "In", "As", "In", "As", "In", "As", "In", "As", "In", "As", "In", "As", "In", "As", "In", "As", "In", "As", "In", "As", "In", "As", "In", "As", "In", "As", "In", "As", "In", "As", "In", "As", "In", "As"], "positions_A": [[0.017, 0.091, 0.868], [8.573, 1.669, 3.213], [2.223, 3.276, 3.183], [2.212, 4.557, 0.885], [0.116, 12.115, 5.414], [0.071, 1.726, 7.341], [2.18, 3.023, 7.41], [2.233, 4.537, 5.465], [0.207, 5.974, 0.815], [0.085, 7.555, 3.125], [2.207, 9.325, 3.414], [2.291, 10.674, 1.003], [8.589, 5.908, 5.354], [0.083, 7.581, 7.43], [2.2, 8.973, 7.269], [2.277, 10.666, 5.442], [4.301, 0.413, 1.064], [4.29, 1.588, 3.266], [6.2, 3.137, 3.39], [6.437, 4.525, 0.993], [4.1, 0.179, 5.35], [4.259, 1.629, 7.375], [6.466, 2.844, 7.27], [6.358, 4.48, 5.429], [4.134, 6.081, 0.858], [4.24, 7.456, 3.26], [6.425, 9.108, 3.171], [6.333, 10.689, 0.95], [4.303, 5.868, 5.542], [4.268, 7.529, 7.372], [6.467, 8.746, 7.438], [6.352, 10.658, 5.416], [0.017, 0.091, 9.354], [8.573, 1.669, 11.699], [2.223, 3.276, 11.669], [2.212, 4.557, 9.371], [0.116, 12.115, 13.9], [0.071, 1.726, 15.827], [2.18, 3.023, 15.896], [2.233, 4.537, 13.951], [0.207, 5.974, 9.301], [0.085, 7.555, 11.611], [2.207, 9.325, 11.9], [2.291, 10.674, 9.489], [8.589, 5.908, 13.84], [0.083, 7.581, 15.916], [2.2, 8.973, 15.755], [2.277, 10.666, 13.928], [4.301, 0.413, 9.55], [4.29, 1.588, 11.752], [6.2, 3.137, 11.876], [6.437, 4.525, 9.479], [4.1, 0.179, 13.836], [4.259, 1.629, 15.861], [6.466, 2.844, 15.756], [6.358, 4.48, 13.915], [4.134, 6.081, 9.343], [4.24, 7.456, 11.746], [6.425, 9.108, 11.657], [6.333, 10.689, 9.435], [4.303, 5.868, 14.028], [4.268, 7.529, 15.858], [6.467, 8.746, 15.924], [6.352, 10.658, 13.902], [8.607, 0.0, 18.048], [8.607, 1.522, 20.199], [2.152, 3.043, 20.199], [2.152, 4.564, 18.048], [8.607, 0.0, 22.351], [8.607, 1.522, 24.503], [2.152, 3.043, 24.503], [2.152, 4.564, 22.351], [8.607, 0.0, 26.655], [8.607, 1.522, 28.806], [2.152, 3.043, 28.806], [2.152, 4.564, 26.655], [8.607, 0.0, 30.958], [8.607, 1.522, 33.11], [2.152, 3.043, 33.11], [2.152, 4.564, 30.958], [8.607, 6.086, 18.048], [8.607, 7.608, 20.199], [2.152, 9.129, 20.199], [2.152, 10.65, 18.048], [8.607, 6.086, 22.351], [8.607, 7.608, 24.503], [2.152, 9.129, 24.503], [2.152, 10.65, 22.351], [8.607, 6.086, 26.655], [8.607, 7.608, 28.806], [2.152, 9.129, 28.806], [2.152, 10.65, 26.655], [8.607, 6.086, 30.958], [8.607, 7.608, 33.11], [2.152, 9.129, 33.11], [2.152, 10.65, 30.958], [4.303, 0.0, 18.048], [4.303, 1.522, 20.199], [6.455, 3.043, 20.199], [6.455, 4.564, 18.048], [4.303, 0.0, 22.351], [4.303, 1.522, 24.503], [6.455, 3.043, 24.503], [6.455, 4.564, 22.351], [4.303, 0.0, 26.655], [4.303, 1.522, 28.806], [6.455, 3.043, 28.806], [6.455, 4.564, 26.655], [4.303, 0.0, 30.958], [4.303, 1.522, 33.11], [6.455, 3.043, 33.11], [6.455, 4.564, 30.958], [4.303, 6.086, 18.048], [4.303, 7.608, 20.199], [6.455, 9.129, 20.199], [6.455, 10.65, 18.048], [4.303, 6.086, 22.351], [4.303, 7.608, 24.503], [6.455, 9.129, 24.503], [6.455, 10.65, 22.351], [4.303, 6.086, 26.655], [4.303, 7.608, 28.806], [6.455, 9.129, 28.806], [6.455, 10.65, 26.655], [4.303, 6.086, 30.958], [4.303, 7.608, 33.11], [6.455, 9.129, 33.11], [6.455, 10.65, 30.958]]}, "superlattice_after_relaxing": {"cell_A": [[8.607, 0.0, 0.0], [0.0, 12.172, 0.0], [0.0, 0.0, 34.186]], "symbols": ["Hg", "Te", "Hg", "S", "Hg", "S", "Mg", "S", "Mg", "Te", "Mg", "Te", "Hg", "S", "Mg", "S", "Mg", "S", "Mg", "Te", "Mg", "S", "Mg", "S", "Mg", "Te", "Mg", "Te", "Mg", "S", "Mg", "Te", "Hg", "Te", "Hg", "S", "Hg", "S", "Mg", "S", "Mg", "Te", "Mg", "Te", "Hg", "S", "Mg", "S", "Mg", "S", "Mg", "Te", "Mg", "S", "Mg", "S", "Mg", "Te", "Mg", "Te", "Mg", "S", "Mg", "Te", "In", "As", "In", "As", "In", "As", "In", "As", "In", "As", "In", "As", "In", "As", "In", "As", "In", "As", "In", "As", "In", "As", "In", "As", "In", "As", "In", "As", "In", "As", "In", "As", "In", "As", "In", "As", "In", "As", "In", "As", "In", "As", "In", "As", "In", "As", "In", "As", "In", "As", "In", "As", "In", "As", "In", "As", "In", "As", "In", "As", "In", "As", "In", "As"], "positions_A": [[0.029, 0.18, 0.774], [8.57, 1.557, 3.282], [2.204, 3.164, 3.303], [2.202, 4.501, 0.982], [0.107, 12.032, 5.508], [0.056, 1.643, 7.441], [2.16, 2.945, 7.501], [2.244, 4.463, 5.565], [0.212, 5.933, 0.936], [0.095, 7.471, 3.247], [2.209, 9.235, 3.514], [2.239, 10.648, 1.136], [8.595, 5.821, 5.473], [0.078, 7.516, 7.525], [2.2, 8.881, 7.356], [2.28, 10.581, 5.536], [4.301, 0.323, 1.281], [4.298, 1.516, 3.442], [6.222, 3.031, 3.503], [6.442, 4.501, 1.129], [4.11, 0.088, 5.496], [4.257, 1.569, 7.48], [6.46, 2.783, 7.366], [6.357, 4.406, 5.517], [4.126, 6.018, 0.945], [4.233, 7.371, 3.357], [6.428, 8.987, 3.214], [6.383, 10.669, 1.054], [4.309, 5.804, 5.642], [4.269, 7.448, 7.475], [6.461, 8.668, 7.508], [6.35, 10.554, 5.46], [0.005, 0.005, 9.47], [8.576, 1.613, 11.804], [2.223, 3.238, 11.732], [2.2, 4.503, 9.436], [0.105, 12.037, 13.986], [0.011, 1.585, 16.008], [2.144, 2.888, 15.901], [2.234, 4.465, 14.012], [0.206, 5.934, 9.404], [0.088, 7.492, 11.714], [2.214, 9.252, 11.978], [2.291, 10.598, 9.568], [8.579, 5.838, 13.949], [0.038, 7.587, 15.962], [2.182, 8.967, 15.865], [2.286, 10.616, 13.982], [4.297, 0.34, 9.626], [4.293, 1.544, 11.793], [6.203, 3.081, 11.959], [6.45, 4.466, 9.567], [4.109, 0.124, 13.841], [4.268, 1.536, 15.874], [6.441, 2.859, 15.903], [6.343, 4.417, 13.998], [4.138, 5.995, 9.447], [4.235, 7.376, 11.847], [6.42, 9.019, 11.744], [6.32, 10.6, 9.515], [4.3, 5.824, 14.155], [4.286, 7.534, 15.951], [6.456, 8.8, 16.059], [6.333, 10.604, 13.958], [8.609, -0.013, 18.044], [8.606, 1.607, 20.117], [2.154, 3.134, 20.093], [2.157, 4.566, 17.894], [8.613, 0.086, 22.267], [8.613, 1.615, 24.408], [2.158, 3.133, 24.42], [2.156, 4.641, 22.262], [8.613, 0.083, 26.545], [8.607, 1.589, 28.701], [2.16, 3.101, 28.733], [2.157, 4.637, 26.587], [8.617, 0.065, 30.848], [8.631, 1.688, 32.912], [2.226, 3.111, 32.956], [2.161, 4.676, 30.855], [8.624, 6.066, 18.063], [8.604, 7.709, 20.118], [2.15, 9.245, 20.08], [2.144, 10.648, 17.858], [8.611, 6.169, 22.26], [8.612, 7.682, 24.421], [2.156, 9.208, 24.406], [2.156, 10.733, 22.258], [8.611, 6.16, 26.576], [8.607, 7.694, 28.722], [2.154, 9.213, 28.703], [2.156, 10.736, 26.556], [8.615, 6.2, 30.894], [8.63, 7.585, 33.12], [2.169, 9.078, 32.917], [2.158, 10.72, 30.873], [4.297, -0.029, 17.995], [4.311, 1.601, 20.077], [6.46, 3.15, 20.079], [6.46, 4.577, 17.875], [4.304, 0.092, 22.251], [4.304, 1.605, 24.418], [6.455, 3.126, 24.403], [6.456, 4.645, 22.253], [4.306, 0.088, 26.581], [4.312, 1.576, 28.768], [6.456, 3.115, 28.708], [6.457, 4.639, 26.561], [4.301, 0.078, 30.959], [4.293, 1.537, 33.162], [6.396, 3.046, 32.877], [6.456, 4.676, 30.831], [4.298, 6.056, 18.095], [4.309, 7.718, 20.125], [6.459, 9.263, 20.128], [6.461, 10.647, 17.904], [4.304, 6.169, 22.259], [4.304, 7.683, 24.415], [6.457, 9.2, 24.429], [6.457, 10.742, 22.299], [4.306, 6.162, 26.563], [4.312, 7.706, 28.696], [6.461, 9.229, 28.714], [6.459, 10.74, 26.565], [4.306, 6.196, 30.845], [4.292, 7.567, 33.069], [6.449, 9.043, 32.922], [6.458, 10.718, 30.893]]}, "run_times": ["r²SCAN+rVV10 relaxation of a strained layer in VASP, 2 runs (4 to 32 atoms): 54 to 5,688 s each on 16 vCPUs (AMD EPYC).", "r²SCAN and HSE06 levels of a strained layer in VASP, 2 runs (4 to 32 atoms): 94 to 1,876 s each on 16 vCPUs (AMD EPYC).", "r²SCAN levels of a strained layer, without and with spin–orbit coupling, in VASP, 2 runs (4 to 32 atoms): 46 to 1,034 s each on 16 vCPUs (AMD EPYC).", "r²SCAN relaxation of the superlattice in VASP (128 atoms): 3,957 s on 60 vCPUs (AMD EPYC)."]}